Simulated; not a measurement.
{"formula": "Ag3SF", "space_group": "R3", "property": "refractive index and optical absorption", "method": {"name": "r²SCAN by independent particles, moved to HSE06's gap, without excitons, local fields, phonons or spin–orbit coupling", "program": "dft", "known_error": "In our tests on 54 crystals with direct gaps over 1.2 eV, it missed the refractive index measured below the gap by 3% on average, while Abbe numbers were about a quarter too high, and absorption near the edge was often only half the measured."}, "notes": ["The onsets share the error of HSE06's gap. In our tests on 80 compounds of Cu or Ag, HSE06 missed the measured gap by 0.35 eV on average, and was usually too narrow.", "Coordinates of k are in the reciprocal axes of the conventional cell.", "The remaining notes are on the crystal's structure and ground state.", "r²SCAN puts Cu's and Ag's filled d levels too high, so such a compound's gap is typically 0.6 to 1.1 eV too narrow, and can close."], "caution": "Some of these results are doubtful; see the notes after them.", "structure": {"cell": {"a": 6.124, "c": 8.911}, "sites": [["Ag", "9b", 0.0073, 0.2827, 0], ["S", "3a", 0, 0, 0.2002], ["F", "3a", 0, 0, 0.6123]], "relaxed_in": "r²SCAN", "starting_structure": "a calculated one, made by putting other elements into a structure from the Materials Project or the Crystallography Open Database and relaxing it with the learned potential PET-OMat"}, "values": {"refractive_index_at_long_wavelengths": 2.43, "electronic_permittivity": 5.92, "refractive_index_at_589_nm": 2.67, "refractive_index_at_589_nm_by_polarisation": {"across c": 2.62, "along c": 2.75}, "birefringence_at_long_wavelengths": 0.025, "birefringence_at_589_nm": 0.128, "abbe_number": null, "onset_of_direct_absorption_at_1_per_μm_eV": 1.68, "onset_above_band_gap_eV": 0.19, "onset_of_direct_absorption_at_10_per_μm_eV": 2.71, "direct_absorption_at_589_nm_per_μm": 5.3, "efficiency_of_an_ideal_solar_cell_0.5_μm_thick_by_direct_absorption_percent": 24.9}, "ground_state": {"method": "r²SCAN", "program": "dft", "energy_above_hull_meV_per_atom": 27, "magnetic_order": "none"}, "notes_on_the_results": {"notes": ["Every transition is moved up by 0.78 eV, which makes the least direct gap 1.67 eV, as in HSE06. The band gap in HSE06 is 1.49 eV, and without phonons nothing is absorbed between the two.", "The transition across r²SCAN's least direct gap, at a point near k = (0, 0, 0.09), is weak: its Kane energy 2|p|²/m is 0.68 eV, as a mean over polarisations (1.0 across c and 0.00 along c). No transition at that point up to 3.0 eV higher has a mean Kane energy of 1 eV.", "Some polarisation reaches 1 per μm at 1.67 eV, and at 1.97 eV all of them do, a spread of 0.30 eV. By axis, it is first reached at 1.67 eV across c and 1.97 eV along c.", "Up to 9 eV, the mean ε₂, smoothed, has peaks of 4.9 at 4.2 eV, 6.6 at 5.0 eV, 5.8 at 6.4 eV and 5.0 at 7.1 eV.", "Light of 589 nm lies above the direct gap, so the index there is the real part of a complex one, which we haven't tested and which can change fast with the wavelength. The mean index doesn't rise from 656 nm to 486, where it is 2.69 and 2.67, so it has no Abbe number.", "Sunlight (AM1.5G) offers 29.2 mA/cm² above the band gap of 1.49 eV, of which a film 500 nm thick on a mirror, with no reflection at its front, absorbs 22.8 by direct transitions. With only the radiative loss of a perfect absorber with that gap, a film's efficiency would be 24.9%.", "Spin–orbit coupling, which is left out, narrows the band gap by 0.06 eV, and may move the onsets by as much.", "The remaining notes are on the crystal's structure and ground state.", "The crystal's relaxation moved far from the starting structure.", "Another structure of this formula, one from Alexandria in space group P2_1/c, lies 20 meV per atom below the crystal."]}, "run_times": {"this_property": ["HSE06 single point with band energies (5 atoms, 175 k-points, bands at 4 k-points): 24 s on 16 vCPUs (AMD EPYC).", "r²SCAN single point with independent-particle optics, 2 runs (5 atoms, 400 k-points): 14 s (1 k-point for the optics, 8 empty bands) and 19 min (20 empty bands) on 4 vCPUs (AMD EPYC).", "Together these used 83 vCPU-minutes."]}}